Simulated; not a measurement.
{"formula": "NaTi2O4", "space_group": "Pnma", "property": "magnetic ordering temperature, exchange couplings and magnons", "method": {"name": "r²SCAN linear response, with a classical Monte Carlo", "program": "The DFT code and UppASD 6.0.2"}, "notes": ["These values belong to the calculated collinear order, which may well not be the real one, and another order would have others.", "The spins are turned slightly, with all the electrons free to relax, and the energy is mapped on E = −Σ J e·e over pairs of unit vectors, so a positive J favours parallel spins.", "The response leaves out the U with which the crystal was relaxed.", "The Curie–Weiss temperature is much rougher than an ordering temperature, and can have the wrong sign where couplings compete.", "A coupling's neighbours are the number of such pairs that an atom of its first site has, on average.", "An element's sites are numbered as they come in the structure.", "The remaining notes are on the crystal's structure and ground state.", "A real form can lie above another if it is made at high pressure or temperature. DFT can also misrank two forms, as r²SCAN puts rutile above anatase, and hcp Co above bcc.", "r²SCAN+U can choose the wrong magnetic order, or give one to a crystal that really has none.", "A U can give moments to a compound with one d electron that really has none, as it does the metal SrVO₃, and VO₂, whose ions really pair."], "caution": "Some of these results are doubtful; see the notes after them.", "structure": {"cell": {"a": 9.263, "b": 2.957, "c": 10.755}, "sites": [["Na", "4c", 0.2442, 0.25, 0.1519], ["Ti", "4c", 0.0665, 0.25, 0.3894], ["Ti", "4c", 0.0808, 0.25, 0.8953], ["O", "4c", 0.0792, 0.25, 0.5697], ["O", "4c", 0.2888, 0.25, 0.8486], ["O", "4c", 0.3878, 0.25, 0.5215], ["O", "4c", 0.4797, 0.25, 0.2806]], "relaxed_in": "r²SCAN+U (U = 1.4 eV on Ti)", "starting_structure": "a measured one from the Crystallography Open Database"}, "values": {"curie_temperature_K": 123, "mean_field_temperature_K": 303, "curie_weiss_temperature_K": 297, "model_keeps_the_order": true, "magnon_bandwidth_meV": 685, "spin_wave_stiffness_meV_Å2": 214, "exchange_stiffness_pJ_per_m": 1.2, "mean_spins_with_what_they_induce_μB": {"Ti1": 0.53, "Ti2": 0.47}, "chief_couplings": [{"pair": "Ti1–Ti1", "distance_Å": 2.96, "neighbours": 2, "J_meV": 37.3}, {"pair": "Ti1–Ti1", "distance_Å": 3.06, "neighbours": 2, "J_meV": 3.9}, {"pair": "Ti1–Ti1", "distance_Å": 5.91, "neighbours": 2, "J_meV": -7.2}, {"pair": "Ti2–Ti2", "distance_Å": 2.96, "neighbours": 2, "J_meV": 37.9}, {"pair": "Ti2–Ti2", "distance_Å": 3.08, "neighbours": 2, "J_meV": 3.6}, {"pair": "Ti1–Ti2", "distance_Å": 3.59, "neighbours": 2, "J_meV": 2.1}, {"pair": "Ti1–Ti2", "distance_Å": 3.66, "neighbours": 2, "J_meV": 2.5}]}, "ground_state": {"method": "r²SCAN+U", "program": "dft", "energy_above_hull_meV_per_atom": 7, "magnetic_order": "ferromagnetic", "kind_of_order_is_decided_in_this_method": false}, "notes_on_the_results": {"notes": ["An oxide or a halide without a gap is often a false metal, whose couplings can be far from the real crystal's.", "In this calculation it is a metal.", "All of one atom's couplings add up to: Ti1 +73.0, Ti2 +81.7 meV. The model fades them out between 12 and 24 Å, and each sum is of the faded ones, though the chief couplings are given whole.", "In the model this order is stable against every small turn, so no spiral, canting or other order lies lower.", "Moments this small change their size as they turn, which the model leaves out, so the temperatures may be wrong by a factor of two or more.", "The magnons are from linear spin-wave theory without anisotropy. Their stiffness is the geometric mean of three principal values that run from 170 to 290 meV Å². The higher magnons would be broadened by the electrons' spin flips. The model holds these small moments at a fixed size, so its magnons may be far off.", "The response is on a k-mesh of 324 points, with a smearing of 0.1 eV.", "A metal's distant couplings converge slowly. In our test on 142 metals of up to 16 atoms, by the force theorem, a k-mesh 1.5 times as fine, with the couplings faded out by 36 Å, changed the mean-field temperature by a median 1%. It changed those stiffnesses and magnon speeds that we would give as values by a median 3%, and one in ten by over 14%, and it reversed the order's stability against small turns in 9 of the metals.", "The remaining notes are on the crystal's structure and ground state.", "The crystal lies 7 meV per atom above another structure of this formula, one from the Materials Project in space group P2_1/c, which starts out like this one and relaxes to a lower minimum.", "The magnetic order is undecided, since the lowest states are too close to rank with confidence.", "The ground state's Fermi level lies about 1.0 eV above a gap of about 2.3 eV, with 4 electrons between them for every 28 atoms.", "The crystal comes out as a metal with its U, which suits insulators: a U favours moments, and an order of charges or orbitals that would open a gap can be missed."]}, "run_times": {"this_property": ["r²SCAN single point (28 atoms, 60 k-points, spin-polarised, light settings): 14 s on 16 vCPUs (AMD EPYC).", "r²SCAN single point with exchange couplings (28 atoms, 324 k-points, spin-polarised): 26 min on 16 vCPUs (Intel Xeon).", "UppASD, classical Heisenberg Monte Carlo temperature scan with the model's ground state and spin waves (8 spins and 6,260 couplings per cell, supercells of some thousands of spins): 4.6 min on 2 vCPUs (AMD EPYC).", "Together these used 7.2 vCPU-hours."]}}